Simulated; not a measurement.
{"formula": "KTiPSe5", "space_group": "C2/m", "property": "Seebeck coefficient against doping and temperature", "of": {"carriers": "electrons"}, "method": {"name": "Boltzmann equation at a constant relaxation time, on r²SCAN's bands with spin–orbit coupling and without rVV10", "program": "The DFT code and BoltzTraP2 26.3.1", "known_error": "In our only tests with gaps over 1 eV in r²SCAN, on three oxides and TiCoSb, whose gaps reach 2.2 eV, it fell short of all 14 measured coefficients, typically by a third. Our checks add no k-points between the lines that a note describes, so a value can occasionally be off by several times what they show, above all where many bands cross near an edge, as in a supercell."}, "notes": ["Each mass is that of one parabolic band with as many electrons and the same conductivity or Seebeck coefficient. Those are of the electrons alone, and count the undoped crystal's own among them.", "While one sign of carrier conducts, the coefficient depends on how the relaxation time changes with energy, and not on its length. The second set of values has scattering in proportion to the density of states, which in doped crystals missed measurements by more, nearly always falling short, and sometimes had the wrong sign.", "The highest power factor is sought among the dopings of 10¹⁷ to 10²¹ per cm³ that give the coefficient the carriers' own sign, and leave the Fermi level within 0.5 eV of the gap.", "Doping only moves the Fermi level in the static crystal's bands, which is crude at 10²¹ per cm³. Phonon drag and polarons are left out, and whether the crystal can be so doped or so heated isn't calculated."], "caution": "Some of these results are doubtful; see the notes after them.", "structure": {"cell": {"a": 18.388, "b": 7.361, "c": 6.582, "beta": 98.51}, "sites": [["K", "4i", 0.229, 0, 0.2269], ["Ti", "4g", 0, 0.2243, 0], ["P", "4i", 0.3631, 0, 0.7822], ["Se", "4i", 0.0622, 0, 0.8162], ["Se", "4i", 0.2447, 0, 0.7362], ["Se", "4i", 0.4143, 0, 0.1137], ["Se", "8j", 0.0861, 0.2591, 0.3412]], "relaxed_in": "r²SCAN+rVV10", "starting_structure": "a calculated one from the Materials Project"}, "values": {"net_doping_per_cm3": [1e+18, 1e+19, 1e+20, 1e+21], "seebeck_coefficient_microvolt_per_K": {"300 K": [-627, -428, -231, -45], "600 K": [-675, -477, -278, -74], "900 K": [-315, -491, -304, -101]}, "seebeck_coefficient_with_scattering_by_density_of_states_microvolt_per_K": {"300 K": [-600, -402, -209, -48], "600 K": [-663, -465, -267, -69], "900 K": [-398, -484, -293, -88]}, "seebeck_coefficient_by_axis_microvolt_per_K": {"best conducting": {"300 K": [-632, -434, -237, -49], "600 K": [-680, -482, -283, -77], "900 K": [-537, -501, -306, -101]}, "second": {"300 K": [-594, -395, -194, 47], "600 K": [-628, -430, -229, -15], "900 K": [646, -441, -264, -70]}, "third": {"300 K": [-593, -396, -206, -61], "600 K": [-663, -497, -303, -141], "900 K": [-96, -172, -350, -170]}}, "conductivity_over_relaxation_time_1e18_per_ohm_m_s": {"300 K": [0.017, 0.16, 1.6, 11], "600 K": [0.012, 0.12, 1.2, 8.8], "900 K": [0.02, 0.095, 0.92, 7.0]}, "conductivity_over_relaxation_time_by_axis_1e18_per_ohm_m_s": {"best conducting": {"300 K": [0.043, 0.42, 4.1, 31], "600 K": [0.033, 0.33, 3.2, 25], "900 K": [0.045, 0.26, 2.5, 19]}, "second": {"300 K": [0.0063, 0.063, 0.58, 1.7], "600 K": [0.0033, 0.033, 0.31, 1.3], "900 K": [0.0094, 0.021, 0.19, 1.1]}, "third": {"300 K": [0.00061, 0.006, 0.054, 0.31], "600 K": [0.00043, 0.0042, 0.041, 0.35], "900 K": [0.0048, 0.0052, 0.038, 0.36]}}, "undoped_seebeck_coefficient_microvolt_per_K": {"600 K": -73, "900 K": -42}, "undoped_seebeck_coefficient_with_scattering_by_density_of_states_microvolt_per_K": {"600 K": -179, "900 K": -176}, "undoped_seebeck_coefficient_by_axis_microvolt_per_K": {"best conducting": {"600 K": -623, "900 K": -412}, "second": {"600 K": 992, "900 K": 690}, "third": {"600 K": -49, "900 K": 190}}, "undoped_conductivity_over_relaxation_time_1e18_per_ohm_m_s": {"600 K": 0.00041, "900 K": 0.017}, "undoped_conductivity_over_relaxation_time_by_axis_1e18_per_ohm_m_s": {"best conducting": {"600 K": 0.00075, "900 K": 0.032}, "second": {"600 K": 0.00038, "900 K": 0.014}, "third": {"600 K": 0.00011, "900 K": 0.0046}}, "undoped_carriers_of_each_sign_per_cm3": {"600 K": 1.8e+16, "900 K": 9.8e+17}, "fermi_level_above_the_conduction_band_bottom_eV": {"300 K": [-0.13, -0.07, -0.01, 0.1], "600 K": [-0.31, -0.19, -0.07, 0.09], "900 K": [-0.47, -0.33, -0.15, 0.07]}, "conductivity_mass_in_electron_masses": {"300 K": [1.7, 1.7, 1.8, 2.5], "600 K": [2.3, 2.3, 2.4, 3.2], "900 K": [3.0, 3.0, 3.1, 4.0]}, "seebeck_mass_in_electron_masses": {"300 K": [2.8, 2.8, 2.7, 1.5], "600 K": [2.1, 2.0, 2.0, 1.3], "900 K": [1.7, 1.7, 1.6, 1.2]}, "highest_power_factor_over_relaxation_time_1e10_W_per_m_K2_s": {"300 K": 9.2, "600 K": 11, "900 K": 11}, "doping_at_that_power_factor_per_cm3": {"300 K": 2e+20, "600 K": 3e+20, "900 K": 3e+20}, "seebeck_coefficient_at_that_power_factor_microvolt_per_K": {"300 K": -180, "600 K": -191, "900 K": -197}, "gap_of_these_bands_eV": 1.05}, "ground_state": {"method": "r²SCAN+rVV10", "program": "dft", "energy_above_hull_meV_per_atom": 0, "magnetic_order": "none"}, "notes_on_the_results": {"notes": ["The undoped crystal's own electrons and holes change the coefficient by 10 μV/K or more up to 10¹⁹ per cm³ at 900 K, and the second set's often at heavier doping and lower temperature too. Those values hang on the gap, and on giving electrons and holes the same relaxation time. r²SCAN usually makes a gap too narrow. HSE06 gives these bands a gap of 1.63 eV.", "The bands have a gap of 1.05 eV, against a gap of 1.06 eV without spin–orbit coupling.", "Within 0.3 eV of their bottom, the conduction bands have minima at the zone-boundary point k = (1, 0, 0) (one valley). Here k is in the reciprocal axes of the conventional cell. Valleys with a barrier of under 15 meV between them count as one. Where two bands cross, the interpolation can make the crossing look like a valley.", "The sums count the calculated bands' states within 1.2 eV of the band edges, with BoltzTraP2's limit on the Fermi function's argument (fd._FD_XMAX) set to 60. For the second set, our script finds the mean squared velocity at each energy in bins of 0.005 meV, on up to eight randomly shifted k-meshes.", "BoltzTraP2 interpolated the bands from 408 k-points that symmetry leaves distinct, and misses further points near the edges by about 1 meV. The crystal's lattice planes lie up to 9.1 Å apart, so each k-point near a band edge was put on a line of 12 across the zone, at right angles to those planes. As a check, the sums were repeated with lines of half as many, and with a Fourier series that is smoother from one line to the next, each time with other random shifts. That changes the given tables of Seebeck coefficients and conductivities by 5% or less, with a coefficient's size taken as at least 86 μV/K and at most 500.", "The undoped values hang on the gap, and the coefficient above all on the assumption that electrons and holes have the same relaxation time. At 600 K they hold only for a perfect crystal, since a real one's defects can outnumber so few carriers. At 300 K so few carriers cross the gap that they aren't given.", "The values without an axis are for grains of all orientations side by side. In so low a symmetry the axes are the conductivity's principal ones, which are found anew at each doping and temperature. It can conduct under 5% as well along the third as it does at best, so the coefficient there is of little use, and a few carriers of the other sign can set it.", "The remaining notes are on the crystal's structure and ground state.", "At its size, the gap in r²SCAN+rVV10 is typically 20 to 40% too narrow, by our tests, and can be under half the real one."]}, "run_times": {"this_property": ["r²SCAN single point (16 atoms, 24 k-points): 10 s on 4 vCPUs (AMD EPYC).", "r²SCAN single point (16 atoms, 90 k-points): 9 s on 16 vCPUs (AMD EPYC).", "r²SCAN single point with band energies, 2 runs (16 atoms, 24 k-points): 13 s (bands at 39 k-points) and 17 s (bands at 75 k-points) on 16 vCPUs (AMD EPYC).", "r²SCAN single point with band energies (16 atoms, 24 k-points, bands at 15 k-points): 28 s on 4 vCPUs (Intel Xeon).", "r²SCAN+SOC single point with band energies, 3 runs (16 atoms, 24 k-points): from 18 s (bands at 5 k-points) to 3.1 min (bands at 149 k-points) on 16 vCPUs (Intel Xeon), summing to 4.0 min.", "r²SCAN+SOC single point with band energies, 2 runs (16 atoms, 24 k-points, bands at 133 k-points): 2.9 to 3.9 min each on 16 vCPUs (Intel Xeon).", "BoltzTraP2, band interpolation and Boltzmann transport, 3 runs (16 atoms, 14 bands): from 9 s to 11 s (both of those: 408 irreducible k-points) on 4 vCPUs (AMD EPYC), summing to 30 s.", "BoltzTraP2, band interpolation and search for valleys (16 atoms, 14 bands, 148 irreducible k-points): 2 s on 4 vCPUs (AMD EPYC).", "Together these used 3.1 vCPU-hours."]}}